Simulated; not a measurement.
{"formula": "Cs4Mg3H10", "space_group": "Cmce", "property": "large polarons", "method": {"name": "r²SCAN, by Fröhlich's model and Feynman's solution of it, from the band masses, the Born charges and the vibrations at Γ", "program": "dft", "known_error": "In our tests on six simple semiconductors and halides, the electrons' coupling lay within 20% of the value that follows from measurements in five (listed by Devreese, arXiv:cond-mat/0004497) and was half of it in CuCl (whose measured phonon we took from memory), and holes, edges of d or f bands and compounds of Pb, Bi or Po weren't tested."}, "notes": ["Masses are in electron masses, at the polar phonons' energy from each band edge, and α is the Fröhlich coupling. The model leaves out short-range forces, which can trap a carrier whatever its α.", "Here k is in the reciprocal vectors of the cell that is given.", "The remaining notes are on the crystal's structure and ground state.", "The measured crystal that matches it was made under high pressure, and may be only metastable at normal pressure.", "The gap in r²SCAN is typically 20 to 30% too narrow, by our tests."], "values": {"electron_frohlich_coupling": 1.99, "electron_polaron_binding_meV": 170, "electron_polaron_mass_m_e": 0.9, "hole_frohlich_coupling": 4.34, "hole_polaron_binding_meV": 390, "hole_polaron_mass_m_e": null, "mean_longitudinal_polar_phonon_meV": 83}, "structure": {"cell": {"a": 6.236, "b": 14.729, "c": 13.708}, "sites": [["Cs", "8f", 0, 0.0464, 0.3609], ["Cs", "8f", 0, 0.2459, 0.1056], ["Mg", "4a", 0, 0, 0], ["Mg", "8f", 0, 0.1168, 0.8441], ["H", "8e", 0.25, 0.3918, 0.25], ["H", "8f", 0, 0.0235, 0.1416], ["H", "8f", 0, 0.2553, 0.3535], ["H", "16g", 0.2056, 0.0945, 0.9603]], "relaxed_in": "r²SCAN", "starting_structure": "a measured one, of the deuterated compound, from the Crystallography Open Database"}, "ground_state": {"method": "r²SCAN", "program": "dft", "energy_above_hull_meV_per_atom": 0, "magnetic_order": "none"}, "notes_on_the_results": {"notes": ["ε∞ is 3.22 and ε₀ is 8.22, and 1/ε∞ − 1/ε₀, as a mean over directions, is 0.188. The longitudinal polar modes that screen most lie between 21 and 136 meV. One mean stands for them only roughly.", "Electrons, at a point near k = (0.45, 0, 0): the conductivity mass is 0.61, and α uses ⟨√m⟩² = 0.59. Summed over the polar modes, α is 1.99, and with a mean phonon of 83 meV the length √(ħ/2mω) is 8.8 Å. The polaron is bound by 170 meV, and its mass is 0.90.", "Holes, at Γ: the conductivity mass is 2.3, and α uses ⟨√m⟩² = 2.9. Summed over the polar modes, α is 4.34, and with a mean phonon of 84 meV the length √(ħ/2mω) is 3.9 Å. The polaron is bound by 390 meV, and its mass is 7.9. With the band's anisotropy, the coupling adds to the polaron's mass, to first order, as α = 5.07 would in a round band. By direction and band, the masses run from about 1.2 to 11 or more, so one mass stands for them only roughly. So heavy a carrier, with so short a length, may really be a small polaron, which this model doesn't describe. The conductivity mass and the polaron's mass are unsure, since they depend on how the band is interpolated and averaged between the calculated directions. The band is no ellipsoid, and by a rough estimate its warping could change the polaron's mass by over a fifth. So the polaron's mass counts as no value. Another valley at the zone-boundary point k = (0, 1, 0), 0.06 eV further from the gap, is left out.", "Each band within 0.12 eV of an edge is calculated out to 0.4 Å⁻¹ from it, and interpolated smoothly between the calculated directions. The conductivity mass is from the carriers' mean squared speed in those bands, by Boltzmann's weights. Their kT is set to two fifths of the phonons' energy, so that a parabolic band's current would be carried at that energy.", "For the coupling and the range of masses, a band is taken as a parabola in each direction, which understates α and the polaron's mass where it flattens further out. Where it doesn't reach the phonons' energy, the parabola is fitted where it comes nearest to that, and is rough. In the coupling, a split-off band counts by its Boltzmann factor at 300 K, or is left out if it's over 0.04 eV away and flat in some direction. A polaron's mass is the conductivity mass times the factor that Feynman's whole solution gives for the ellipsoid that best fits its band."]}, "run_times": {"this_property": ["r²SCAN DFPT Γ-point phonons, permittivity and Born charges with their ground state (34 atoms, 16 k-points, further k-points of its own for the field's response): 74 s on 16 vCPUs (AMD EPYC).", "r²SCAN single point with band energies, 2 runs (34 atoms, 16 k-points): 18 s (bands at 56 k-points) and 22 s (bands at 98 k-points) on 16 vCPUs (AMD EPYC).", "r²SCAN single point with band energies, 3 runs (34 atoms, 16 k-points): from 15 s (bands at 4 k-points) to 21 s (bands at 5 k-points) on 4 vCPUs (AMD EPYC), summing to 52 s.", "Together these used 34 vCPU-minutes."]}}